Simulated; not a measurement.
{"formula": "Ta3Al2N", "space_group": "P4_132", "property": "plasma frequency and Fermi velocity", "method": {"name": "r²SCAN", "program": "The DFT code and BoltzTraP2 26.3.1", "known_error": "In our tests on 28 metals, its plasma frequencies missed the measured ones by 13% in the median and were mostly too high, most of all in the magnets Fe and FeSn, at 1.7 and 2.6 times the measured."}, "notes": ["BoltzTraP2 interpolated the bands from 408 irreducible k-points. The sums over the Fermi surface are at 300 K, without spin–orbit coupling. The plasma frequency is Drude's, unscreened. All electrons are taken to have one mean free path λ, which isn't calculated. Correlations that make electrons heavier are left out."], "values": {"plasma_frequency_eV": 1.98, "rms_fermi_velocity_1e5_m_per_s": 2.84, "resistivity_times_mean_free_path_1e-16_ohm_m2": 39.2}, "structure": {"cell": {"a": 7.004}, "sites": [["Ta", "12d", 0.125, 0.2046, 0.4546], ["Al", "8c", 0.0711, 0.0711, 0.0711], ["N", "4a", 0.375, 0.375, 0.375]], "relaxed_in": "r²SCAN", "starting_structure": "a calculated one from the Alexandria database"}, "ground_state": {"method": "r²SCAN", "program": "dft", "energy_above_hull_meV_per_atom": 2, "magnetic_order": "none"}, "run_times": {"this_property": ["r²SCAN single point with band energies, 9 runs (24 atoms, 128 k-points): from 11 s (bands at 19 k-points) to 60 s (bands at 408 k-points) on 16 vCPUs (AMD EPYC), summing to 6.2 min.", "BoltzTraP2, band interpolation and Boltzmann transport, 5 runs (24 atoms, 8 bands): from 2 s (19 irreducible k-points) to 6 s (408 irreducible k-points) on 4 vCPUs (AMD EPYC), summing to 15 s.", "Together these used 1.7 vCPU-hours."]}}